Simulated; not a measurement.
{"formula": "SrLaAl3O7", "space_group": "Cmm2", "property": "effective masses", "method": {"name": "r²SCAN without spin–orbit coupling or phonons, as the bare bands' conductivity masses, averaged over each edge's carriers at 300 K", "program": "The DFT code and BoltzTraP2 26.3.1", "known_error": "We have no test on bands as narrow as its holes', whose masses depend strongly on the functional, and whose real carriers often hop as small polarons, while in our tests the electrons' masses of 12 semiconductors were 8% off HSE06's."}, "notes": ["A carrier's mass is the harmonic mean over directions.", "The distance to the next band is the least at one k-point, among the states within 0.1 eV of the edge.", "Coordinates of k are in the reciprocal axes of the conventional cell.", "The remaining notes are on the crystal's structure and ground state.", "The gap in r²SCAN is typically 20 to 30% too narrow, by our tests."], "values": {"electron_mass_mₑ": 0.52, "electron_masses_by_direction_mₑ": {"along a": 0.49, "along c": 0.53, "along b": 0.54}, "electron_density_of_states_mass_mₑ": 0.5, "effective_density_of_conduction_states_at_300_K_per_cm3": 8.9e+18, "conduction_bottom_at": "Γ", "distance_to_the_next_conduction_band_eV": 0.44, "hole_mass_mₑ": 6.2, "hole_masses_by_direction_mₑ": {"along c": 3.1, "along a": 10, "along b": 15}, "hole_density_of_states_mass_mₑ": 7.9, "effective_density_of_valence_states_at_300_K_per_cm3": 5.5e+20, "valence_top_at": "zone-boundary point k = (0, 1, 0.5)", "distance_to_the_next_valence_band_eV": 0.0}, "structure": {"cell": {"a": 11.126, "b": 11.202, "c": 5.23}, "sites": [["Sr", "4d", 0.161, 0, 0], ["La", "4e", 0, 0.3363, 0.0176], ["Al", "4c", 0.25, 0.25, 0.5092], ["Al", "4d", 0.357, 0, 0.547], ["Al", "4e", 0, 0.1431, 0.4715], ["O", "2a", 0, 0, 0.3463], ["O", "2b", 0, 0.5, 0.6904], ["O", "4d", 0.3664, 0, 0.215], ["O", "4e", 0, 0.1496, 0.8021], ["O", "8f", 0.1238, 0.2134, 0.3189], ["O", "8f", 0.2082, 0.3742, 0.6951]], "relaxed_in": "r²SCAN", "starting_structure": "a calculated one from the Materials Project"}, "ground_state": {"method": "r²SCAN", "program": "dft", "energy_above_hull_meV_per_atom": 2, "magnetic_order": "none"}, "run_times": {"this_property": ["r²SCAN single point with band energies, 5 runs (24 atoms, 24 k-points): from 10 s (bands at 36 k-points) to 39 s (bands at 320 k-points) on 16 vCPUs (AMD EPYC), summing to 2.1 min.", "BoltzTraP2, band interpolation and Boltzmann transport (24 atoms, 8 bands, 225 irreducible k-points): 5 s on 4 vCPUs (AMD EPYC).", "Together these used 33 vCPU-minutes."]}}